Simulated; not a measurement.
{"formula": "PtScTaO6", "space_group": "P4_2nm", "property": "Bader charges", "method": {"name": "r²SCAN, with Bader's analysis of the density", "program": "our DFT code", "known_error": "In our tests on over 100 crystals, our DFT code's and VASP's mean charges of an element differed by 0.01 e in the median, and by about 0.3 e at most, in perchlorates, where our DFT code's match a calculation with all the electrons."}, "notes": ["A Bader charge is not an oxidation state: in a salt it's usually smaller, and in an alloy it also counts how the atoms share the space.", "Our own script averages the atoms' charges, and gives any maximum of the density on a bond between two like atoms of a non-metal or metalloid to those atoms.", "The values leave out spin–orbit coupling.", "The remaining notes are on the crystal's structure and ground state.", "In our tests on compounds of Rh, Ir, Pd, Pt or Au with oxygen or a halogen, the gap in r²SCAN was typically 30 to 50% narrower than HSE06's, which may itself be too wide."], "values": {"mean_charges_e": {"Pt": 1.72, "Sc": 2.14, "Ta": 3.03, "O": -1.15}, "mean_basin_volumes_Å3": {"Pt": 12.5, "Sc": 8.4, "Ta": 9.1, "O": 12.4}}, "structure": {"cell": {"a": 4.707, "c": 9.396}, "sites": [["Pt", "2a", 0, 0, 0], ["Sc", "2a", 0, 0, 0.3295], ["Ta", "2a", 0, 0, 0.6619], ["O", "4c", 0.1857, 0.1857, 0.8305], ["O", "4c", 0.1994, 0.1994, 0.1618], ["O", "4c", 0.1997, 0.1997, 0.5096]], "relaxed_in": "r²SCAN", "starting_structure": "a calculated one from the Alexandria database"}, "ground_state": {"method": "r²SCAN", "program": "our DFT code", "energy_above_hull_meV_per_atom": 53, "magnetic_order": "none"}, "run_times": {"this_property": ["Our DFT code, r²SCAN single point with Bader charges (18 atoms, 192 k-points): 22 s on 4 vCPUs (AMD EPYC)."]}}